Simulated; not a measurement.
{"formula": "Pa2N2Po", "space_group": "I4/mmm", "property": "optical response and colour of a metal", "method": {"name": "r²SCAN", "program": "dft", "known_error": "In our tests on 21 metals, its reflectance near 633 nm missed the measured one by 4 percentage points in the median, but by 19 to 28 in copper, TiN and AuAl₂, and in an earlier test by 38 in VN."}, "notes": ["The spectrum is that of independent particles, without local fields or spin–orbit coupling. The free electrons' damping isn't calculated, but taken as 0.1 eV. The transitions between bands are smeared by 0.1 eV, and their lifetimes, which would smooth peaks and dips, are left out.", "A reflectance is a flat surface's at normal incidence, and the colour is that of its mirror reflection in daylight. They and ε are means over polarisations. The film is free-standing and has that mean ε, and the sunlight is AM1.5G. The sphere is far smaller than the wavelength, and a value for a range is a mean over photon energy.", "These are the figures of the magnetic order that is given, and can change much with that order. The plasma energy and colour can be far off if the moments are false. Correlation, which makes the electrons of a narrow f band heavier, is left out, so the real plasma energies are probably lower. r²SCAN misplaces the f levels of Pa, so the transitions from or to them are unreliable.", "The lowest plasmon is taken as the first energy at which ε₁ rises through zero with an ε₂ under 2, or under 5 if that zero is sharp. The strongest peak of energy loss can lie far higher. Over 8 eV ε₁ often grazes zero, so the plasmon can be many eV wide, and another zero could have counted. Its energy hasn't been tested against measurement.", "The remaining notes are on the crystal's structure and ground state.", "Nearly all the compounds of Po from which the hull is built are copies of like elements' compounds, so a missing competing phase is likelier than usual.", "Few compounds of Pa have been made, so a missing competing phase is likelier than usual.", "A partly filled 5f shell has several states in r²SCAN, and a calculation can end in one that is up to 0.1 eV per atom above the lowest, with another gap and another ranking of the magnetic orders. In our tests, r²SCAN's volumes for metals with moments on uranium, plutonium or americium ran from 6% too small to 15% too large.", "The ground state's moments on protactinium are the spins alone, without the orbital moments that spin–orbit coupling brings. The real moments on protactinium, and their order, may be quite different, and in many such metals they vanish.", "DFT can miss strong correlation in the 5f bands of protactinium, so the real states at the Fermi level may be quite different.", "r²SCAN can give a metal moments that are too large, or that the real one lacks, and can choose the wrong order."], "caution": "The crystal's structure or ground state is in some doubt; see the notes after the results.", "structure": {"cell": {"a": 3.984, "c": 12.865}, "sites": [["Pa", "4e", 0, 0, 0.34], ["N", "4d", 0, 0.5, 0.25], ["Po", "2a", 0, 0, 0]], "relaxed_in": "r²SCAN", "starting_structure": "a calculated one, made by putting other elements into a structure from the Materials Project or the Crystallography Open Database, with its cell estimated from like compounds, by learned potentials and a fit to DFT's volumes"}, "values": {"unscreened_plasma_energy_of_free_electrons_eV": 1.26, "polarisation_of_plasmon_and_onset": "none, as they are those of the mean ε", "lowest_plasmon_eV": 15.49, "interband_onset_eV": null, "reflectance_percent": {"450 nm": 36, "550 nm": 34, "633 nm": 31, "650 nm": 31}, "permittivity_at_633_nm": {"ε1": 11, "ε2": 4.4}, "interband_ε2": {"0.5 eV": 13, "0.75 eV": 8.4, "1 eV": 7.7, "1.25 eV": 5.0, "1.5 eV": 3.4, "2 eV": 4.3, "3 eV": 9.5, "5 eV": 9.4}, "colour_CIELAB": {"L*": 65, "a*": -1, "b*": -3, "C*": 3}, "sunlight_absorbed_by_an_opaque_piece_percent": 67, "daylight_through_a_10_nm_film_percent": 49, "width_of_hyperbolic_range_eV": 0.0, "absorption_of_a_small_sphere_in_water_um2_per_um3": {"400 to 700 nm": 5.9, "700 to 1350 nm": 4.1}, "mean_interband_ε2_from_800_to_2500_nm": 7.2}, "ground_state": {"method": "r²SCAN", "program": "dft", "energy_above_hull_meV_per_atom": 0, "magnetic_order": "ferromagnetic", "kind_of_order_is_decided_in_this_method": false}, "notes_on_the_results": {"notes": ["The free electrons' plasma energy is 1.26 eV (1.3 across c and 1.2 along c). The mean ε₁ first rises through zero at 0.43 eV, but with an ε₂ of 16 that is too damped to count as a plasmon. The lowest zero that is sharp, or has little loss, is the plasmon at 15.49 eV.", "Up to 8 eV, the mean ε₂ of the transitions between bands has a local peak of 14 at 4.2 eV. It is already over 1 at 0.3 eV, the lowest energy that is looked at, so no onset is given. A clear window, in which it stays under 1 just above the plasmon, is looked for only where the plasmon lies under 5 eV.", "At 633 nm, depending on the polarisation, it reflects 33% across c and 27% along c, a contrast of 6 points.", "Between 0.5 and 5 eV, a small sphere of it in water absorbs with its most prominent peak at 1.20 eV, where its cross-section for each volume is 5.9 μm² per μm³ and ε is 5.7 + 7.0i for the polarisation that absorbs most. By 5 eV that cross-section has risen further, to 46. The sphere's plasmon needs ε₁ near −3.5 and a small ε₂.", "From 5.07 eV to 5.35 eV, ε₁ is negative for one polarisation and positive for another, and that is the widest of several such stretches. But to count as hyperbolic it has to be larger in size than ε₂ in both, and no such range is 0.05 eV wide. Within that stretch it comes nearest at 5.28 eV, where ε is −0.19 + 8.4i across c and 2.2 + 7.2i along c.", "The remaining notes are on the crystal's structure and ground state.", "The magnetic order is undecided, since the lowest states are too close to rank with confidence.", "Spin–orbit coupling takes the ground state's density of states at the Fermi level from 0.83 to 1.10 per eV per atom. So large a change may come from a sharp peak, and is then unreliable."]}, "run_times": {"this_property": ["r²SCAN single point with independent-particle optics (5 atoms, 972 k-points, 54 empty bands, k·p interpolation between the k-points, spin-polarised): 6.9 min on 4 vCPUs (AMD EPYC)."]}}